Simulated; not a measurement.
{"formula": "InSn(BF4)F2", "space_group": "C2", "property": "electronic permittivity and Born charges", "method": {"name": "HSE06 perturbation theory, with the ions held, on the structure from r²SCAN+rVV10", "program": "dft", "known_error": "In our tests of HSE06 on 19 crystals without moments, the electronic permittivity was typically 2% from the measured one, and at worst 35% too low."}, "notes": ["The indices and the reflectance, at normal incidence, hold well below the gap and above the vibrations, and the polarisability is by Clausius and Mossotti's relation. A single permittivity is a mean over directions, and the single index and the reflectance follow from the mean electronic permittivity. The principal indices are listed lowest first, and the birefringence is their spread.", "Tensors have x along a and y in the plane of a and b, and a Born tensor is that of the atom at its site's listed position, with a row for each direction of the field. An element's sites are numbered in the structure's order.", "The values leave out spin–orbit coupling.", "The remaining notes are on the crystal's structure and ground state.", "The gap of a halide in r²SCAN+rVV10 is typically 25 to 35% too narrow, by our tests."], "caution": "Some of these results are doubtful; see the notes after them.", "values": {"electronic_permittivity": 2.47, "refractive_index": 1.57, "principal_refractive_indices": [1.549, 1.552, 1.61], "birefringence": 0.061, "reflectance_below_the_gap": 0.049, "electronic_polarisability_Å3_per_formula_unit": 13.6, "electronic_permittivity_tensor": [[2.41, 0, 0], [0, 2.59, 0], [0, 0, 2.4]], "born_charges_e": [{"site": "In", "mean": 1.55, "tensor": [[1.35, 0, 0.53], [0, 2.51, 0], [0.7, 0, 0.79]]}, {"site": "Sn", "mean": 2.75, "tensor": [[2.77, 0, 0.29], [0, 2.78, 0], [0.17, 0, 2.69]]}, {"site": "B", "mean": 2.45, "tensor": [[2.92, 0, 0.28], [0, 2.04, 0], [-0.3, 0, 2.39]]}, {"site": "F1", "mean": -0.98, "tensor": [[-0.86, 0.03, 0.01], [0.08, -0.82, 0.24], [0.07, 0.31, -1.25]]}, {"site": "F2", "mean": -1.31, "tensor": [[-0.76, 0.73, -0.43], [0.68, -2.08, 0.88], [-0.44, 1.03, -1.09]]}, {"site": "F3", "mean": -1.08, "tensor": [[-1.89, 0.17, -0.13], [0.14, -0.77, 0.09], [0.09, 0.09, -0.59]]}]}, "structure": {"cell": {"a": 6.733, "b": 13.036, "c": 5.359, "beta": 132.34}, "sites": [["In", "2a", 0, 0, 0], ["Sn", "2b", 0, 0.7475, 0.5], ["B", "2b", 0, 0.2587, 0.5], ["F", "4c", -0.0763, 0.3192, 0.2341], ["F", "4c", 0.2184, 0.6313, 0.8378], ["F", "4c", 0.2159, 0.195, 0.6059]], "relaxed_in": "r²SCAN+rVV10", "starting_structure": "a calculated one from the Alexandria database"}, "ground_state": {"method": "r²SCAN+rVV10", "program": "dft", "energy_above_hull_meV_per_atom": 79, "magnetic_order": "none"}, "notes_on_the_results": {"notes": ["Light that passes straight through the layers has indices of 1.549 and 1.552, which differ by 0.003.", "The structure's stability wasn't tested in HSE06. In r²SCAN+rVV10 a vibration at Γ is imaginary, at 31i cm⁻¹.", "The remaining notes are on the crystal's structure and ground state.", "The crystal's relaxation moved far from the starting structure."]}, "run_times": {"this_property": ["HSE06 single point (9 atoms, 16 k-points): 24 s on 16 vCPUs (Intel Xeon).", "HSE06 DFPT permittivity and Born charges with their ground state (9 atoms, 16 k-points, further k-points of its own for the field's response): 50 s on 16 vCPUs (Intel Xeon).", "Together these used 20 vCPU-minutes."]}}